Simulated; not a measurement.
{"formula": "BAsO4", "space_group": "I-4", "property": "surface energy and band edges", "of": {"face": "(1 1 2)", "terminations": ["O, with 2 O at 0.52 Å beneath it as cut", "O, with BAs at 1.62 Å beneath it as cut"]}, "method": {"name": "r²SCAN on a slab, with HSE06 for the band edges that are marked so", "program": "dft", "known_error": "In our tests on ten faces, ionisation energies were on average 0.4 eV off in HSE06 and 0.8 in r²SCAN, and up to 1.1 and 1.7 too low (MgO), and seven faces' affinities 0.3 and 0.4 eV off on average, and up to 0.9 and 1.2; the surface energy is untested."}, "notes": ["The cut parts groups that share a corner in the crystal, and leaves the bridging O on only one of them. Such a face may bond again in a way that wasn't found, and lie much lower.", "The band edges are the crystal's own, and leave out the face's states in the gap, which either side may hold.", "The cut isn't flat, but goes round some atoms.", "The cut breaks 6.8 B–O (1.47 Å) bonds per nm², for the two new faces together.", "The slab's two sides differ, so its energy and stress are their means, and any pair of numbers is in the order of the terminations.", "The slab is bare and stoichiometric. A learned potential (PET-OMat) chose its cut and starting positions, from which r²SCAN relaxed it, with its middle held. A reconstruction may have been missed.", "The remaining notes are on the crystal's structure and ground state.", "The gap in r²SCAN is typically 20 to 30% too narrow, by our tests."], "caution": "Some of these results are doubtful; see the notes after them.", "structure": {"cell": {"a": 4.486, "c": 6.813}, "sites": [["B", "2a", 0, 0, 0], ["As", "2c", 0, 0.5, 0.25], ["O", "8g", 0.1579, 0.2246, 0.1175]], "relaxed_in": "r²SCAN", "starting_structure": "a measured one from the Crystallography Open Database", "slab": {"atoms": 48, "thickness_A": 18.6, "surface_cell": {"a": 4.65, "b": 6.34, "gamma": 90.0}}}, "values": {"mean_surface_energy_J_per_m2": 0.77, "ionisation_energy_eV": [10.2, 10.84], "electron_affinity_eV": [4.67, 5.32], "ionisation_energy_hse06_eV": [11.14, 11.8], "electron_affinity_hse06_eV": [4.27, 4.94], "filled_surface_states_above_valence_top_eV": 1.47, "mean_tensile_surface_stress_averaged_over_directions_N_per_m": -0.1, "outer_atoms_move_out_from_slab_middle_A": [{"O": 0.11}, {"O": 0.17}]}, "ground_state": {"method": "r²SCAN", "program": "dft", "energy_above_hull_meV_per_atom": 0, "magnetic_order": "none"}, "notes_on_the_results": {"notes": ["The face's states suggest that broken B–O bonds are left dangling, and a face that rebonds can have a far lower energy and other band edges.", "The remaining notes are on the crystal's structure and ground state.", "An estimate puts this formula's other structure higher. It rests on a stored DFT result in the DFT code's r²SCAN+rVV10, shifted by a fit to the scale of the DFT code's r²SCAN. Only the shift depends on a structure that a learned potential relaxed."]}, "run_times": {"this_property": ["The learned potential PET-OMat, first guess at the structure, which DFT may not use (6 atoms): 7 s on 4 vCPUs (AMD EPYC).", "The learned potential PET-OMat, screening and relaxations of candidate slabs, 3 runs (at most 128 atoms): from 80 s (1 face) to 6.0 min (13 faces) on 16 vCPUs (AMD EPYC), summing to 9.6 min.", "r²SCAN relaxation in a fixed cell, 7 runs (cell with vacuum): from 16 s (30 atoms, 12 k-points, 6 steps) to 2.4 min (66 atoms, 36 k-points, 7 steps) on 16 vCPUs (AMD EPYC), summing to 6.2 min.", "r²SCAN single point, 6 runs: from 6 s (6 atoms, 165 k-points) to 24 s (30 atoms, 15 k-points, cell with vacuum) on 4 vCPUs (AMD EPYC), summing to 86 s.", "r²SCAN single point, 12 runs: from 15 s (30 atoms, 20 k-points, cell with vacuum) to 3.2 min (66 atoms, 78 k-points, cell with vacuum) on 16 vCPUs (AMD EPYC), summing to 15 min.", "r²SCAN single point with band energies, 3 runs (cell with vacuum): from 47 s (48 atoms, 15 k-points, bands at 26 k-points) to 3.5 min (66 atoms, 78 k-points, bands at 26 k-points) on 16 vCPUs (AMD EPYC), summing to 5.5 min.", "r²SCAN single point with band energies, 2 runs (6 atoms, bands at 1 k-point): 4 s (5×5×5 k-mesh) and 7 s (75 k-points) on 4 vCPUs (AMD EPYC).", "HSE06 single point with band energies (6 atoms, 75 k-points, bands at 2 k-points): 8 s on 16 vCPUs (AMD EPYC).", "HSE06 single point, 3 runs (cell with vacuum): from 1.8 min (30 atoms, 6 k-points) to 31 min (42 atoms, 10 k-points) on 16 vCPUs (AMD EPYC), summing to 36 min.", "Together these used 19 vCPU-hours.", "These runs were for 4 cuts of its faces together."]}}